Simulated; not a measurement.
{"formula": "AuAlS2", "space_group": "Pccm", "property": "band gap", "method": {"name": "HSE06, without phonons or spin–orbit coupling, but for the values that name the coupling", "program": "dft", "known_error": "In our tests on 150 semiconductors to which it gave 1 to 4 eV, HSE06 missed the measured gap by 0.3 eV on average, and was up to about 1 eV too narrow in ionic ones."}, "notes": ["The change that spin–orbit coupling makes to the gap is from HSE06 made self-consistent with it.", "In our tests on 16 gaps under 4 eV, HSE06 with the coupling was 0.2 eV narrower than measured on average, and it can be 1 eV narrower in an ionic crystal.", "Coordinates of k are in the reciprocal axes of the conventional cell."], "caution": "The crystal's structure or ground state is in some doubt; see the notes after the results.", "values": {"band_gap_eV": 2.07, "gap_type": "indirect", "valence_top_at": "zone-boundary point k = (0.5, 0, 0)", "conduction_bottom_at": "Γ", "least_direct_gap_eV": 2.54, "least_direct_gap_at": "Γ", "band_gap_with_spin_orbit_eV": 1.88, "least_direct_gap_with_spin_orbit_eV": 2.33}, "structure": {"cell": {"a": 4.531, "b": 6.5, "c": 5.992}, "sites": [["Au", "2a", 0, 0, 0], ["Al", "2g", 0, 0.5, 0.25], ["S", "4q", 0.2613, 0.3074, 0]], "relaxed_in": "r²SCAN+rVV10", "starting_structure": "a calculated one from the Alexandria database"}, "ground_state": {"method": "r²SCAN+rVV10", "program": "dft", "energy_above_hull_meV_per_atom": 65, "band_gap_eV": 1.6, "band_gap_with_spin_orbit_eV": 1.42, "magnetic_order": "none"}, "notes_on_the_results": {"notes": ["The remaining notes are on the crystal's structure and ground state.", "The crystal's relaxation moved far from the starting structure.", "The crystal lies 65 meV per atom above another structure of this formula, one from OQMD in space group R-3m."]}, "run_times": {"this_property": ["HSE06 single point with band energies (8 atoms, 54 k-points, bands at 3 k-points): 7 s on 16 vCPUs (AMD EPYC).", "HSE06 single point (8 atoms, 36 k-points): 10 s on 16 vCPUs (AMD EPYC).", "HSE06+SOC single point (8 atoms, 36 k-points): 32 s on 16 vCPUs (AMD EPYC).", "Together these used 13 vCPU-minutes."]}}